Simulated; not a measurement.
{"formula": "Sr2Pt3InSn4", "space_group": "P-4m2", "property": "optical response and colour of a metal", "method": {"name": "r²SCAN", "program": "dft", "known_error": "In our tests on 21 metals, its reflectance near 633 nm missed the measured one by 4 percentage points in the median, but by 19 to 28 in copper, TiN and AuAl₂, and in an earlier test by 38 in VN."}, "notes": ["The spectrum is that of independent particles, without local fields or spin–orbit coupling. The free electrons' damping isn't calculated, but taken as 0.1 eV. The transitions between bands are smeared by 0.1 eV, and their lifetimes, which would smooth peaks and dips, are left out.", "A reflectance is a flat surface's at normal incidence, and the colour is that of its mirror reflection in daylight. They and ε are means over polarisations. The film is free-standing and has that mean ε, and the sunlight is AM1.5G. The sphere is far smaller than the wavelength, and a value for a range is a mean over photon energy.", "The lowest plasmon is taken as the first energy at which ε₁ rises through zero with an ε₂ under 2, or under 5 if that zero is sharp. The strongest peak of energy loss can lie far higher. Over 8 eV ε₁ often grazes zero, so the plasmon can be many eV wide, and another zero could have counted. Its energy hasn't been tested against measurement."], "values": {"unscreened_plasma_energy_of_free_electrons_eV": 4.82, "least_unscreened_plasma_energy_over_polarisations_eV": 3.92, "polarisation_of_plasmon_and_onset": "across c", "lowest_plasmon_eV": 12.47, "interband_onset_eV": null, "reflectance_percent": {"450 nm": 44, "550 nm": 55, "633 nm": 52, "650 nm": 52}, "permittivity_at_633_nm": {"ε1": -0.59, "ε2": 16}, "interband_ε2": {"0.5 eV": 66, "0.75 eV": 32, "1 eV": 22, "1.25 eV": 19, "1.5 eV": 16, "2 eV": 16, "3 eV": 8.9, "5 eV": 6.7}, "plasmonic_quality_−ε1/ε2_at_633_nm": 0.04, "colour_CIELAB": {"L*": 78, "a*": -5, "b*": 9, "C*": 10}, "sunlight_absorbed_by_an_opaque_piece_percent": 41, "daylight_through_a_10_nm_film_percent": 30, "width_of_hyperbolic_range_eV": 0.0, "absorption_of_a_small_sphere_in_water_um2_per_um3": {"400 to 700 nm": 23, "700 to 1350 nm": 7.3}, "mean_interband_ε2_from_800_to_2500_nm": 27}, "structure": {"cell": {"a": 4.608, "c": 11.338}, "sites": [["Sr", "2g", 0, 0.5, 0.2542], ["Pt", "1a", 0, 0, 0], ["Pt", "2g", 0, 0.5, 0.6221], ["In", "1b", 0.5, 0.5, 0], ["Sn", "1c", 0.5, 0.5, 0.5], ["Sn", "1d", 0, 0, 0.5], ["Sn", "2g", 0, 0.5, 0.8544]], "relaxed_in": "r²SCAN", "starting_structure": "a calculated one from the Alexandria database"}, "ground_state": {"method": "r²SCAN", "program": "dft", "energy_above_hull_meV_per_atom": 46, "magnetic_order": "none"}, "notes_on_the_results": {"notes": ["The free electrons' plasma energy is 4.82 eV (5.2 across c and 3.9 along c). The plasmon is given for light polarised across c, where the crystal conducts best. That polarisation's ε₁ first rises through zero at 1.79 eV, but with an ε₂ of 14 that is too damped to count as a plasmon. The lowest zero that is sharp, or has little loss, is the plasmon at 12.47 eV.", "For light polarised across c, the ε₂ of the transitions between bands is already over 1 at 0.3 eV, the lowest energy that is looked at, so no onset is given. A clear window, in which it stays under 1 just above the plasmon, is looked for only where the plasmon lies under 5 eV.", "At 633 nm, by axis, ε is 1.4 + 18i across c and −4.5 + 10i along c. Depending on the polarisation, it reflects 51% across c and 54% along c, a contrast of 3 points.", "The absorption of a small sphere of it in water has no strong, clear peak between 0.5 and 5 eV, but rises to 67 μm² per μm³ by 5 eV. The sphere's plasmon needs ε₁ near −3.5 and a small ε₂.", "From 2.40 eV to 3.16 eV, ε₁ is negative for one polarisation and positive for another, and that is the widest of several such stretches. But to count as hyperbolic it has to be larger in size than ε₂ in both, and no such range is 0.05 eV wide. Within that stretch it comes nearest at 2.80 eV, where ε is −2.4 + 7.8i across c and 3.0 + 9.8i along c."]}, "run_times": {"this_property": ["r²SCAN single point with independent-particle optics (10 atoms, 256 k-points, 128-point k-mesh for the optics, 167 bands, k·p interpolation between the k-points): 3.4 min on 4 vCPUs (AMD EPYC)."]}}